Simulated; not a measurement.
{"formula": "Ca2RhHfO6", "space_group": "P2_1/c", "property": "magnetic ground state among collinear orders", "method": {"name": "r²SCAN", "program": "dft", "known_error": "On oxides and halides that come out as metals without a U in our tests, it told rightly whether a magnet has a net moment or is an antiferromagnet in 25 of 44, and gave moments to 32 of 38 that have no magnetic order. Its competing phases and elements may have used one too. Put on one zero, their energies agreed within 0.13 meV per atom in nine of ten, but about one magnetic run in fifty ended in another state."}, "notes": ["The moments are spins alone, and a site's is that within a sphere whose radius is about 0.4 of its atom's shortest bond. That holds only a third to three quarters of a 4d or 5d ion's spin.", "A label such as O1 counts that element's sites, in the structure's order.", "The values with spin–orbit coupling rest on a further run, with no atom moved and the spins started along c. All the others leave it out.", "Without a U, r²SCAN can turn an insulating oxide or halide with moments into a metal.", "The magnetic orders were compared without spin–orbit coupling, which is strong on Rh, and can change which is lowest.", "r²SCAN can give a metal moments that are too large, or that the real one lacks, and can choose the wrong order."], "caution": "Some of these results are doubtful; see the notes after them.", "values": {"magnetic_order": "ferromagnetic", "kind_of_order_is_decided_in_this_method": true, "net_moment_μB_per_formula_unit": 1.0, "magnetisation_T": 0.097, "site_moments_μB": {"Rh": 0.52, "O1": 0.07, "O3": 0.08}, "spin_polarisation_at_fermi_level_percent": -100, "whole_band_gap_of_the_insulating_spin_eV": 2.12, "with_spin_orbit": {"sizes_of_spin_moments_μB": {"Rh": 0.51}, "net_spin_moment_μB_per_formula_unit": 0.98}, "without_it_on_the_same_k_points": {"sizes_of_spin_moments_μB": {"Rh": 0.52}, "net_spin_moment_μB_per_formula_unit": 1.0}, "list_of_orders": [{"order": "parallel spins", "energy_meV_per_magnetic_atom": 0}, {"order": "spins opposed in all of the Rh–Rh pairs at 5.48 Å, half at 5.53 Å and none at 5.63 Å", "energy_meV_per_magnetic_atom": 8.4}, {"order": "spins opposed in none of the Rh–Rh pairs at 5.48 Å, half at 5.53 Å and none at 5.63 Å", "energy_meV_per_magnetic_atom": 10.6}, {"order": "spins opposed in all of the Rh–Rh pairs at 5.48 Å, half at 5.53 Å and all at 5.63 Å", "energy_meV_per_magnetic_atom": 12.4}]}, "structure": {"cell": {"a": 5.478, "b": 5.628, "c": 9.495, "beta": 125.02}, "sites": [["Ca", "4e", 0.2343, 0.0518, 0.7494], ["Rh", "2a", 0, 0, 0], ["Hf", "2d", 0.5, 0, 0.5], ["O", "4e", 0.1468, 0.2098, 0.4509], ["O", "4e", 0.243, 0.7041, 0.4481], ["O", "4e", 0.3386, 0.029, 0.2441]], "relaxed_in": "r²SCAN", "starting_structure": "a calculated one from the Alexandria database"}, "ground_state": {"method": "r²SCAN", "program": "dft", "energy_above_hull_meV_per_atom": 38}, "notes_on_the_results": {"notes": ["By their coarse meshes of k-points, the list's energies can be several meV off.", "The polarisation is averaged over about 0.1 eV, and is negative since it favours the minority spin.", "This is the lowest state found from 11 collinear starts. The list's distances and energies, per Rh, are from rougher runs with fewer k-points, on the structure relaxed from parallel spins. With the full k-points, and relaxed only where that promised a gain, the best other state lies 8.6 meV per Rh higher. The list leaves out further states, from +12.9 up.", "It is a half-metal, with its gap in the majority spin."]}}